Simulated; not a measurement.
{"material": "amorphous Hf₀.₆La₀.₄O₁.₈ on monolayer WSe₂", "family": "amorphous insulators on monolayer channels", "design": {"channel": "WSe2", "host": "Hf", "guest": "La", "share": 0.4, "nitrogen": 0}, "what": "one periodic stack of amorphous Hf₀.₆La₀.₄O₁.₈ and monolayer WSe₂, with two interfaces", "formula": "Hf24La16W12H8O76Se24", "method": "A stack is periodic, with one perfect trigonal prismatic sheet of 12 formula units between the two faces of a film of the insulator. The film was melted and quenched alone by the learned potential PET-MAD, with every mass set to 25 u, and four hydrogens on each face, which extra anions balance (two H₂O in an oxide). Restraints kept it within 21 Å, the anions apart, and each hydrogen on an anion near its face. That potential, with D3's dispersion, laid the sheet on the film and set the stack's height. Then r²SCAN+rVV10 relaxed its atoms for up to about eight steps at Γ, and r²SCAN at one other k-point lined up the sheet and the film's middle by the potentials at their atoms. The insulator's edges are medians over 6 cells of the glass alone, which PET-MAD quenched and r²SCAN relaxed. They are from PBE0 with 1/ε∞ of exact exchange, in one snapshot of PET-MAD's zero-point and 300 K vibrations. The sheet is cut from the 2H crystal, as r²SCAN+rVV10 relaxes that. Its edges are the free sheet's in HSE06, each moved as spin–orbit coupling moves r²SCAN's. The code is our DFT code, but for the crystal, the spin–orbit shifts and the glass's ε∞, which are VASP's.", "check_against_measurements": {"summary": "This method failed its check, against 20 barriers for holes by photoemission on MoS₂ and WS₂ of one or more layers. A change of insulator was 1.31 eV off (root mean square), where 0.5 was allowed and predicting no change gives 1.28. The values were 1.0 eV off, and the worst, one each of TiO₂ and ZnO, 2.5 eV. Three changes of channel on silica were 0.95 eV off, against 0.57. Six conduction edges by internal photoemission were from 0.4 eV too low to 1.4 eV too high. These figures are from before hydrogen was tethered to the anions in the melt. The channel's gap, which the barrier for electrons subtracts, is unchecked, as are the density, the permittivity and the bonds.", "properties": {}}, "caveats": ["The barriers rest on the dipoles of the film's faces, which the potential and the assumed amount of hydrogen set, and the standard errors leave that out. The potential feels no long-range field, and nothing keeps a film unpolarised. So a stack's barriers are for the film's middle, between faces whose own can differ by 2 eV. An insulator that is grown on a sheet may meet it quite differently, and its screening of the sheet's gap isn't included.", "A stack has a gap if r²SCAN gives it over 0.3 eV at its one k-point. The others are averaged in, and the mean is unsound if they are the majority.", "By our own rule, a cell is partly crystallised if its cations' strongest Bragg peak is over half a perfect crystal's. Glassy ones have 0.15 to 0.4 of it, and some lie between.", "The hybrid's gaps of these glasses can miss those of real films by about 2 eV either way. Silica's is 9.9 eV against a measured 8.9 (Afanas'ev and Stesmans, 2000).", "The quick quench leaves defects in some films, such as molecules of water, or silicon with under four anions."], "this_stack": {"electron_barrier_ev": 2.709, "hole_barrier_ev": 1.364, "r2scan_gap_at_one_k_point_ev": 1.895}, "mean_of_all_stacks": {"electron_barrier_ev": 2.407, "hole_barrier_ev": 1.665, "percent_with_a_gap": 100.0}, "partly_crystallised": false, "strongest_bragg_peak_of_the_cations": 0.25, "closest_pair_across_without_hydrogen": {"atoms": "Se–O", "angstrom": 2.95}, "hydrogens_on_no_anion": 0, "quench_ps": 14.4, "structure_from_learned_potential": {"lattice_angstrom": [[11.424, 0.0, 0.0], [-5.712, 9.894, 0.0], [0.0, 0.0, 24.219]], "sites_fractional": [["W", 0.1582, 0.6703, 0.0587], ["Se", 0.8244, 0.3374, 0.9901], ["Se", 0.8228, 0.3365, 0.1266], ["W", 0.3229, 0.0021, 0.0573], ["Se", 0.9884, 0.6707, 0.9922], ["Se", 0.9906, 0.6719, 0.1263], ["W", 0.157, 0.1709, 0.0579], ["Se", 0.8244, 0.8388, 0.9883], ["Se", 0.8221, 0.8373, 0.1268], ["W", 0.3238, 0.5032, 0.058], ["Se", 0.9903, 0.1713, 0.9895], ["Se", 0.9905, 0.1693, 0.127], ["W", 0.4912, 0.8375, 0.0578], ["Se", 0.1564, 0.5025, 0.9903], ["Se", 0.158, 0.5037, 0.1272], ["W", 0.489, 0.3372, 0.057], ["Se", 0.1563, 0.0036, 0.9892], ["Se", 0.1578, 0.0042, 0.1266], ["W", 0.6571, 0.6727, 0.0568], ["Se", 0.3226, 0.3368, 0.9887], ["Se", 0.3245, 0.3369, 0.1267], ["W", 0.8236, 0.004, 0.0578], ["Se", 0.4892, 0.6702, 0.9885], ["Se", 0.4911, 0.6707, 0.1264], ["W", 0.6565, 0.1696, 0.0578], ["Se", 0.3237, 0.8359, 0.9893], ["Se", 0.3247, 0.8373, 0.1271], ["W", 0.8219, 0.5036, 0.0584], ["Se", 0.4907, 0.1699, 0.9889], ["Se", 0.4875, 0.1687, 0.1248], ["W", 0.9893, 0.8391, 0.0584], ["Se", 0.6572, 0.5039, 0.9886], ["Se", 0.655, 0.5064, 0.1249], ["W", 0.991, 0.3367, 0.0588], ["Se", 0.6573, 0.0046, 0.989], ["Se", 0.6569, 0.0037, 0.1266], ["Hf", 0.038, 0.9025, 0.4934], ["O", 0.3744, 0.0941, 0.856], ["O", 0.9427, 0.7004, 0.4594], ["La", 0.3422, 0.1217, 0.5742], ["La", 0.837, 0.2063, 0.7949], ["O", 0.6083, 0.5083, 0.3662], ["O", 0.9456, 0.3538, 0.296], ["O", 0.4824, 0.6707, 0.3298], ["O", 0.3998, 0.5276, 0.6504], ["O", 0.9166, 0.3276, 0.4904], ["O", 0.6029, 0.3388, 0.2221], ["Hf", 0.7584, 0.2975, 0.5488], ["O", 0.6316, 0.9413, 0.3552], ["O", 0.6164, 0.6627, 0.5752], ["O", 0.8873, 0.5104, 0.5505], ["Hf", 0.2922, 0.2872, 0.4581], ["O", 0.1315, 0.6701, 0.8914], ["O", 0.2246, 0.9669, 0.6539], ["O", 0.5192, 0.675, 0.786], ["O", 0.6377, 0.31, 0.3266], ["La", 0.3624, 0.6679, 0.4622], ["La", 0.1656, 0.7085, 0.5789], ["O", 0.8306, 0.8171, 0.3703], ["O", 0.4096, 0.1927, 0.4662], ["La", 0.3834, 0.8346, 0.3083], ["Hf", 0.9906, 0.1933, 0.5003], ["O", 0.3988, 0.7493, 0.5706], ["O", 0.2434, 0.4622, 0.8422], ["O", 0.7532, 0.9537, 0.2612], ["O", 0.6625, 0.9148, 0.5847], ["O", 0.0403, 0.208, 0.5783], ["Hf", 0.6844, 0.0416, 0.4297], ["O", 0.151, 0.9349, 0.4222], ["Hf", 0.7076, 0.8181, 0.5208], ["O", 0.3052, 0.2436, 0.7675], ["Hf", 0.6838, 0.8014, 0.3199], ["O", 0.1165, 0.2997, 0.4375], ["La", 0.2797, 0.8401, 0.7139], ["La", 0.7176, 0.1505, 0.2963], ["O", 0.4656, 0.8114, 0.6934], ["Hf", 0.5203, 0.7237, 0.6305], ["Hf", 0.2297, 0.364, 0.611], ["Hf", 0.4671, 0.229, 0.7987], ["O", 0.3075, 0.9874, 0.3377], ["Hf", 0.9563, 0.5231, 0.4709], ["O", 0.8567, 0.5263, 0.2426], ["O", 0.7911, 0.2112, 0.6092], ["O", 0.4659, 0.4123, 0.2762], ["O", 0.5721, 0.8657, 0.4763], ["O", 0.1481, 0.0516, 0.2695], ["Hf", 0.567, 0.3048, 0.4031], ["O", 0.8572, 0.6796, 0.6987], ["O", 0.8715, 0.7046, 0.8152], ["Hf", 0.5219, 0.9564, 0.5494], ["O", 0.4079, 0.0993, 0.7325], ["O", 0.1173, 0.1074, 0.4873], ["O", 0.1208, 0.9209, 0.7665], ["La", 0.1831, 0.8953, 0.8553], ["O", 0.7387, 0.4397, 0.4433], ["O", 0.5065, 0.0397, 0.2629], ["O", 0.3126, 0.346, 0.5361], ["O", 0.0067, 0.0149, 0.7005], ["O", 0.3782, 0.4812, 0.4288], ["O", 0.6203, 0.9765, 0.8179], ["O", 0.6134, 0.3185, 0.5831], ["Hf", 0.9186, 0.8374, 0.7461], ["O", 0.9658, 0.4556, 0.8154], ["La", 0.351, 0.4604, 0.7491], ["O", 0.2051, 0.3974, 0.3294], ["O", 0.1406, 0.7177, 0.2954], ["O", 0.2053, 0.563, 0.7429], ["O", 0.3689, 0.9301, 0.5011], ["O", 0.8467, 0.1765, 0.383], ["O", 0.1526, 0.9003, 0.5478], ["La", 0.8632, 0.0532, 0.6422], ["O", 0.707, 0.6817, 0.2674], ["Hf", 0.6231, 0.8636, 0.7486], ["O", 0.8655, 0.6092, 0.3402], ["O", 0.6648, 0.6836, 0.4615], ["O", 0.8891, 0.8688, 0.5459], ["La", 0.0673, 0.8725, 0.3335], ["O", 0.5559, 0.1168, 0.402], ["Hf", 0.0335, 0.337, 0.3694], ["O", 0.6917, 0.8053, 0.6804], ["La", 0.7999, 0.4954, 0.7649], ["O", 0.828, 0.0235, 0.4782], ["O", 0.2849, 0.2284, 0.6429], ["O", 0.2575, 0.7808, 0.8062], ["Hf", 0.7699, 0.6361, 0.4137], ["O", 0.5714, 0.446, 0.8129], ["O", 0.7369, 0.0625, 0.7163], ["Hf", 0.3473, 0.9867, 0.4248], ["O", 0.6463, 0.4099, 0.6911], ["O", 0.0213, 0.5005, 0.3889], ["Hf", 0.0682, 0.4659, 0.6823], ["O", 0.0157, 0.2267, 0.8473], ["La", 0.6286, 0.1999, 0.6797], ["O", 0.1352, 0.3295, 0.688], ["O", 0.6513, 0.1248, 0.5032], ["O", 0.8802, 0.3605, 0.7101], ["O", 0.3477, 0.8162, 0.401], ["O", 0.7856, 0.871, 0.789], ["Hf", 0.2134, 0.0935, 0.7066], ["O", 0.0971, 0.6545, 0.6675], ["Hf", 0.6707, 0.4952, 0.2828], ["O", 0.1446, 0.4857, 0.6041], ["La", 0.7233, 0.5527, 0.6201], ["O", 0.4766, 0.037, 0.6107], ["Hf", 0.3997, 0.4662, 0.3438], ["O", 0.3795, 0.2786, 0.3752], ["Hf", 0.158, 0.575, 0.8229], ["Hf", 0.9805, 0.5442, 0.3087], ["La", 0.3991, 0.1723, 0.2745], ["O", 0.1476, 0.6174, 0.491], ["La", 0.6632, 0.6647, 0.8449], ["O", 0.6558, 0.2538, 0.7863], ["H", 0.0988, 0.0764, 0.2445], ["H", 0.8589, 0.4906, 0.2068], ["H", 0.6666, 0.322, 0.2029], ["H", 0.7735, 0.9296, 0.2258], ["H", 0.1668, 0.3674, 0.8491], ["H", 0.0206, 0.1572, 0.8676], ["H", 0.545, 0.985, 0.8303], ["H", 0.0576, 0.6108, 0.9149]]}, "structure_after_r2scan": {"lattice_angstrom": [[11.424, 0.0, 0.0], [-5.712, 9.894, 0.0], [0.0, 0.0, 24.219]], "sites_fractional": [["W", 0.1184, 0.6748, 0.055], ["Se", 0.7857, 0.3422, 0.9861], ["Se", 0.7875, 0.3415, 0.1219], ["W", 0.2858, 0.0089, 0.0541], ["Se", 0.9506, 0.6754, 0.987], ["Se", 0.9524, 0.6772, 0.124], ["W", 0.1188, 0.1759, 0.0542], ["Se", 0.785, 0.8425, 0.9853], ["Se", 0.785, 0.8425, 0.1233], ["W", 0.2859, 0.5084, 0.055], ["Se", 0.9523, 0.1757, 0.9849], ["Se", 0.9526, 0.1748, 0.1237], ["W", 0.4536, 0.843, 0.0549], ["Se", 0.12, 0.5082, 0.9862], ["Se", 0.1193, 0.5086, 0.1242], ["W", 0.4517, 0.3417, 0.0549], ["Se", 0.1185, 0.0087, 0.9852], ["Se", 0.119, 0.0092, 0.123], ["W", 0.6183, 0.6754, 0.0545], ["Se", 0.2859, 0.3427, 0.9853], ["Se", 0.285, 0.3412, 0.124], ["W", 0.7854, 0.0098, 0.0543], ["Se", 0.4515, 0.6753, 0.9855], ["Se", 0.4528, 0.6757, 0.124], ["W", 0.6171, 0.174, 0.0548], ["Se", 0.2861, 0.8412, 0.9863], ["Se", 0.2858, 0.8424, 0.1237], ["W", 0.7846, 0.5098, 0.0552], ["Se", 0.4527, 0.1761, 0.9854], ["Se", 0.4494, 0.1734, 0.1235], ["W", 0.9516, 0.8425, 0.0546], ["Se", 0.6184, 0.5084, 0.9856], ["Se", 0.6178, 0.5097, 0.1238], ["W", 0.9544, 0.3415, 0.0545], ["Se", 0.6184, 0.0094, 0.9852], ["Se", 0.6195, 0.009, 0.1241], ["Hf", 0.0485, 0.8994, 0.4941], ["O", 0.3801, 0.1016, 0.8588], ["O", 0.9587, 0.7001, 0.457], ["La", 0.3513, 0.1142, 0.575], ["La", 0.8462, 0.2077, 0.7976], ["O", 0.6199, 0.5056, 0.3661], ["O", 0.9541, 0.3467, 0.2963], ["O", 0.4941, 0.6681, 0.3294], ["O", 0.4117, 0.5283, 0.6531], ["O", 0.9312, 0.3257, 0.4902], ["O", 0.6076, 0.3377, 0.2183], ["Hf", 0.7744, 0.2973, 0.5495], ["O", 0.6428, 0.9359, 0.3568], ["O", 0.6282, 0.6615, 0.5773], ["O", 0.9032, 0.5107, 0.5499], ["Hf", 0.3057, 0.286, 0.4591], ["O", 0.1094, 0.6691, 0.8917], ["O", 0.2375, 0.9673, 0.6544], ["O", 0.5303, 0.6786, 0.7878], ["O", 0.6466, 0.3065, 0.3251], ["La", 0.3769, 0.6632, 0.4639], ["La", 0.1767, 0.7036, 0.5798], ["O", 0.8419, 0.8131, 0.3698], ["O", 0.4264, 0.1947, 0.4662], ["La", 0.3956, 0.8297, 0.3104], ["Hf", 0.0062, 0.1923, 0.5009], ["O", 0.4121, 0.7465, 0.5717], ["O", 0.2549, 0.4747, 0.8513], ["O", 0.7669, 0.9541, 0.2623], ["O", 0.6758, 0.9134, 0.5864], ["O", 0.0538, 0.2077, 0.5792], ["Hf", 0.6986, 0.0386, 0.4319], ["O", 0.1676, 0.937, 0.424], ["Hf", 0.7212, 0.8155, 0.5228], ["O", 0.3149, 0.2455, 0.7674], ["Hf", 0.6961, 0.7987, 0.3197], ["O", 0.1296, 0.2942, 0.4364], ["La", 0.2914, 0.8412, 0.716], ["La", 0.7265, 0.1443, 0.3005], ["O", 0.4784, 0.8131, 0.695], ["Hf", 0.5334, 0.7239, 0.6327], ["Hf", 0.2416, 0.3643, 0.6122], ["Hf", 0.4759, 0.2316, 0.8], ["O", 0.3218, 0.9836, 0.3396], ["Hf", 0.9714, 0.5217, 0.4704], ["O", 0.8648, 0.5163, 0.2417], ["O", 0.8079, 0.2147, 0.6109], ["O", 0.4772, 0.4108, 0.2756], ["O", 0.5864, 0.8635, 0.478], ["O", 0.1579, 0.0433, 0.27], ["Hf", 0.5804, 0.3034, 0.4031], ["O", 0.866, 0.6758, 0.6992], ["O", 0.8847, 0.7082, 0.8153], ["Hf", 0.5351, 0.9544, 0.5508], ["O", 0.416, 0.098, 0.7348], ["O", 0.1339, 0.1064, 0.4899], ["O", 0.1292, 0.9188, 0.7652], ["La", 0.1861, 0.8997, 0.8538], ["O", 0.7527, 0.4381, 0.4423], ["O", 0.5171, 0.0364, 0.2627], ["O", 0.3223, 0.3528, 0.5356], ["O", 0.0182, 0.0154, 0.701], ["O", 0.3905, 0.4788, 0.4281], ["O", 0.632, 0.9772, 0.8204], ["O", 0.6293, 0.3171, 0.5842], ["Hf", 0.9255, 0.8356, 0.745], ["O", 0.9727, 0.4548, 0.8202], ["La", 0.3596, 0.4635, 0.7519], ["O", 0.2164, 0.3925, 0.3284], ["O", 0.1517, 0.7114, 0.2961], ["O", 0.209, 0.5599, 0.7479], ["O", 0.3831, 0.9343, 0.5034], ["O", 0.8609, 0.17, 0.3846], ["O", 0.1607, 0.8937, 0.5481], ["La", 0.8773, 0.0546, 0.6427], ["O", 0.7176, 0.6785, 0.2666], ["Hf", 0.6364, 0.8673, 0.7498], ["O", 0.8766, 0.605, 0.3392], ["O", 0.6811, 0.6815, 0.4633], ["O", 0.9026, 0.8682, 0.5478], ["La", 0.0806, 0.8671, 0.3363], ["O", 0.573, 0.1166, 0.4023], ["Hf", 0.0452, 0.3316, 0.3689], ["O", 0.7065, 0.8066, 0.6829], ["La", 0.8078, 0.4945, 0.7667], ["O", 0.8433, 0.0214, 0.4801], ["O", 0.2944, 0.2262, 0.6422], ["O", 0.2706, 0.7848, 0.8109], ["Hf", 0.782, 0.6327, 0.4137], ["O", 0.5797, 0.4466, 0.8143], ["O", 0.7507, 0.0655, 0.7183], ["Hf", 0.3627, 0.9861, 0.4263], ["O", 0.6525, 0.4065, 0.6933], ["O", 0.0323, 0.4947, 0.3885], ["Hf", 0.0786, 0.4652, 0.6846], ["O", 0.0313, 0.2299, 0.85], ["La", 0.6399, 0.199, 0.6807], ["O", 0.1483, 0.3312, 0.6899], ["O", 0.6669, 0.123, 0.5046], ["O", 0.8911, 0.3621, 0.7129], ["O", 0.362, 0.8146, 0.4035], ["O", 0.7982, 0.8742, 0.7902], ["Hf", 0.2249, 0.0945, 0.7068], ["O", 0.1113, 0.6546, 0.6695], ["Hf", 0.6815, 0.492, 0.2821], ["O", 0.154, 0.4835, 0.6061], ["La", 0.732, 0.5476, 0.6213], ["O", 0.4899, 0.0348, 0.6119], ["Hf", 0.4106, 0.4632, 0.3436], ["O", 0.3921, 0.276, 0.3744], ["Hf", 0.1651, 0.5795, 0.8269], ["Hf", 0.9904, 0.538, 0.3087], ["La", 0.4093, 0.1689, 0.2773], ["O", 0.1615, 0.6144, 0.4909], ["La", 0.6744, 0.6684, 0.846], ["O", 0.6641, 0.2533, 0.7892], ["H", 0.1066, 0.0758, 0.2504], ["H", 0.8557, 0.4641, 0.2091], ["H", 0.6655, 0.3034, 0.2071], ["H", 0.7913, 0.9326, 0.2272], ["H", 0.1806, 0.3783, 0.8564], ["H", 0.05, 0.1571, 0.8544], ["H", 0.5537, 0.9826, 0.8314], ["H", 0.0162, 0.6049, 0.8992]]}, "definitions": "The barrier for holes is the channel's valence edge less the insulator's, and that for electrons is the insulator's conduction edge less the channel's. By our own rule, the glass's valence edge passes over one filled level for every 20 anions, which in oxides usually puts it 0.2 to 0.7 eV under the highest, and with nitrogen can put it further. Its conduction edge passes over up to as many empty levels that are spread over fewer than ten atoms.", "run_times": ["r²SCAN and HSE06 on the channel in our DFT code, 2 runs (3 to 12 atoms): 24 to 45 s each on 16 vCPUs (AMD EPYC, Intel Xeon).", "melt, quench and vibrations of the glass with PET-MAD, 6 runs (98 atoms): 1,473 to 1,861 s each on 4 vCPUs (AMD EPYC).", "r²SCAN relaxation of the glass in our DFT code, 6 runs (98 atoms): 194 to 507 s each on 16 vCPUs (AMD EPYC, Intel Xeon).", "levels of the glass in our DFT code, once with HSE06 and twice with dielectric-dependent PBE0, 6 runs (98 atoms): 481 to 1,260 s each on 16 vCPUs (AMD EPYC, Intel Xeon).", "melt and quench of the film with PET-MAD, 16 runs (124 atoms): 1,356 to 2,573 s each on 4 vCPUs (AMD EPYC).", "relaxation of the sheet on the film with PET-MAD and D3, 16 runs (160 atoms): 383 to 1,130 s each on 4 vCPUs (AMD EPYC).", "r²SCAN+rVV10 relaxation of the stack in our DFT code, 16 runs (160 atoms): 116 to 248 s each on 16 vCPUs (AMD EPYC, Intel Xeon)."]}